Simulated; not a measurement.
{"formula": "PbSc2Se4", "space_group": "Pnma", "property": "electric field gradients and quadrupole couplings", "method": {"name": "r²SCAN+rVV10", "program": "dft", "known_error": "In our tests on 74 crystals, 83 quadrupole couplings of various elements lay typically 10% from the measured ones, and within 25% four times in five, though small ones can be far off."}, "notes": ["The gradients are for atoms at rest. Vzz is the tensor's principal value of largest size. A coupling is the size of eQVzz/h, for the isotope's tabulated quadrupole moment Q (Stone, IAEA, INDC(NDS)-0833, 2021). A site's number counts its element's sites in the structure's order.", "Spin–orbit coupling is left out, which can move the gradients at and beside Pb. In our tests it moved some heavy elements' by next to nothing, and Bi's in Bi₂Se₃ by over half.", "We haven't compared a gradient at Pb with measurement, so the known error doesn't cover it.", "The remaining notes are on the crystal's structure and ground state.", "Without spin–orbit coupling, the gap in r²SCAN+rVV10 of a compound of Pb, Bi or Po can be far wider than the real one, as it is in PbTe and Bi₂Te₃.", "With spin–orbit coupling a gap in r²SCAN+rVV10 is usually too narrow, so it needn't be nearer the real one than the gap without."], "caution": "Some of these results are doubtful; see the notes after them.", "structure": {"cell": {"a": 12.262, "b": 3.907, "c": 14.242}, "sites": [["Pb", "4c", 0.2458, 0.25, 0.1767], ["Sc", "4c", 0.0543, 0.25, 0.388], ["Sc", "4c", 0.0838, 0.25, 0.9072], ["Se", "4c", 0.0914, 0.25, 0.5721], ["Se", "4c", 0.2979, 0.25, 0.843], ["Se", "4c", 0.3766, 0.25, 0.5329], ["Se", "4c", 0.4642, 0.25, 0.2846]], "relaxed_in": "r²SCAN+rVV10", "starting_structure": "a calculated one from the Materials Project"}, "values": {"sites": {"Pb": {"Vzz_1e21_V_per_m2": 3.66, "asymmetry": 0.91}, "Sc1": {"Vzz_1e21_V_per_m2": -0.66, "asymmetry": 0.15, "Vzz_axis": "towards a neighbouring Se", "isotope": "45Sc", "quadrupole_coupling_size_MHz": 3.5, "highest_NQR_line_MHz": 0.748}, "Sc2": {"Vzz_1e21_V_per_m2": 0.49, "asymmetry": 0.43, "Vzz_axis": "towards a neighbouring Se", "isotope": "45Sc", "quadrupole_coupling_size_MHz": 2.61, "highest_NQR_line_MHz": 0.549}, "Se1": {"Vzz_1e21_V_per_m2": -5.92, "asymmetry": 0.32}, "Se2": {"Vzz_1e21_V_per_m2": -5.24, "asymmetry": 0.86}, "Se3": {"Vzz_1e21_V_per_m2": -4.81, "asymmetry": 0.81}, "Se4": {"Vzz_1e21_V_per_m2": 7.17, "asymmetry": 0.81}}}, "ground_state": {"method": "r²SCAN+rVV10", "program": "dft", "energy_above_hull_meV_per_atom": 5, "magnetic_order": "none"}, "notes_on_the_results": {"notes": ["Where the asymmetry is near 1, Vzz's sign and axis say little.", "The remaining notes are on the crystal's structure and ground state.", "The ground state's band edges weren't searched for again with spin–orbit coupling, so its gap with that may be too wide."]}, "run_times": {"this_property": ["r²SCAN+rVV10 single point with electric field gradients (28 atoms, 56 k-points): 26 s on 16 vCPUs (AMD EPYC)."]}}